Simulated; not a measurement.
{"formula": "Gd2Hf2O5S2", "space_group": "I4/mmm", "property": "relaxed structure and formation energy", "method": {"name": "r²SCAN", "program": "dft", "known_error": "On oxides and halides in our tests, it missed measured formation enthalpies by 0.07 eV per atom and volumes by 1% on average. Its competing phases and elements may have used any of our builds. Put on one zero, their energies agreed within 0.13 meV per atom in nine of ten, but about one magnetic run in fifty ended in another state."}, "notes": ["A learned potential took the relaxation's first steps, and DFT finished it. No distortion of lower symmetry was looked for, except any that an order of spins or orbitals brings, so the crystal may be unstable against one.", "The values with spin–orbit coupling rest on a further run, with no atom moved and the spins started along c. All the others leave it out.", "The hull is built from a list of measured and predicted phases of these elements, in the same method. Most of those were relaxed by a learned potential and then loosely by DFT, which in a few left the potential's cell as it was.", "In our tests the cohesive energies of 22 transition metals missed by 0.4 eV per atom on average, and a compound carries its elements' errors in proportion.", "A label such as O1 counts that element's sites, in the structure's order.", "Our list of phases has no other structure of this formula, so none was compared.", "Its gap is called direct or indirect in the zone of the magnetic cell, which is twice as large as the crystal's primitive cell and folds its bands.", "The gap in r²SCAN is typically 20 to 30% too narrow, by our tests.", "r²SCAN can choose the wrong magnetic order, or give one to a crystal that really has none."], "values": {"formation_energy_eV_per_atom": -3.379, "energy_above_hull_meV_per_atom": 8, "cohesive_energy_eV_per_atom": 7.1, "band_gap_eV": 2.65, "gap_is_direct": true, "least_direct_gap_eV": 2.65, "density_g_per_cm3": 7.37, "volume_Å3_per_atom": 16.71, "magnetic_order": "antiferromagnetic", "kind_of_order_is_decided_in_this_method": true, "net_moment_μB_per_formula_unit": 0.0, "formation_energy_with_spin_orbit_eV_per_atom": -3.377, "band_gap_with_spin_orbit_eV": 2.59, "dimensions_of_bonding": 3, "is_polar": false, "nearest_neighbours_Å": {"Hf–O": 1.94, "Gd–O": 2.51, "Gd–S": 2.89}, "neighbours": {"Gd": "4 O at 2.51 Å and 5 S (1 at 2.89 and 4 at 2.90 Å)", "Hf": "5 O (1 at 1.94 and 4 at 2.05 Å) and 1 S at 2.96 Å [HfO₅S octahedron, uneven bonds, angles 74 to 106°]", "O1": "2 Hf at 1.94 Å (180° apart)", "O2": "2 Hf at 2.05 Å (147° apart) and 2 Gd at 2.51 Å", "S": "5 Gd (1 at 2.89 and 4 at 2.90 Å) and 1 Hf at 2.96 Å"}, "shortest_distances_of_other_pairs_Å": {"Gd–Hf": 3.51, "Hf–Hf": 3.88, "Gd–Gd": 3.94}, "lowest_mixture_of_other_formulas": [{"formula": "HfO2", "space_group": "P2_1/c", "share_of_atoms": 0.545, "formation_energy_eV_per_atom": -3.802, "structure_is_from": "the Materials Project"}, {"formula": "Gd2S3", "space_group": "Pnma", "share_of_atoms": 0.227, "formation_energy_eV_per_atom": -2.356, "structure_is_from": "the Materials Project"}, {"formula": "Gd2O2S", "space_group": "P-3m1", "share_of_atoms": 0.227, "formation_energy_eV_per_atom": -3.422, "structure_is_from": "the Materials Project"}], "energy_above_that_mixture_meV_per_atom": 8}, "structure": {"cell": {"a": 3.935, "c": 23.741}, "sites": [["Gd", "4e", 0, 0, 0.3282], ["Hf", "4e", 0, 0, 0.0817], ["O", "2a", 0, 0, 0], ["O", "8g", 0, 0.5, 0.106], ["S", "4e", 0, 0, 0.2066]], "relaxed_in": "r²SCAN", "before_relaxation": {"source": "a calculated one, made by putting other elements into a structure from the Materials Project or the Crystallography Open Database and relaxing it with the learned potential PET-OMat", "space_group": "I4/mmm", "cell": {"a": 3.949, "c": 23.788}, "sites": [["Gd", "4e", 0, 0, 0.3281], ["Hf", "4e", 0, 0, 0.0819], ["O", "2a", 0, 0, 0], ["O", "8g", 0, 0.5, 0.1058], ["S", "4e", 0, 0, 0.2065]]}}, "notes_on_the_results": {"notes": ["Through its 4 O and 5 S, Gd shares faces with 4 Gd and 4 Hf, edges with 4 Gd, and corners with 4 Gd and 1 Hf. Through its 5 O and 1 S, Hf shares faces with 4 Gd, and corners with 1 Gd and 5 Hf (Hf–O–Hf 147 to 180°).", "The formation energy is relative to ferromagnetic hcp Gd, hcp Hf, O₂ molecules and orthorhombic S₈."]}, "run_times": {"relaxation_and_ground_state": ["r²SCAN single point, 11 runs (spin-polarised): from 11 s (11 atoms, 49 k-points, light settings) to 39 s (11 atoms, 200 k-points) on 4 vCPUs (Intel Xeon), summing to 4.1 min.", "r²SCAN single point, 3 runs (22 atoms, spin-polarised): from 7 s (36 k-points, light settings) to 15 s (100 k-points) on 16 vCPUs (AMD EPYC), summing to 31 s.", "r²SCAN relaxation (11 atoms, 49 k-points, spin-polarised, 5 steps): 23 s on 4 vCPUs (Intel Xeon).", "r²SCAN single point with band energies, 3 runs (22 atoms, spin-polarised): from 11 s (25 k-points, bands at 10 k-points) to 66 s (100 k-points, bands at 75 k-points) on 16 vCPUs, summing to 97 s.", "r²SCAN+SOC single point with band energies (22 atoms, 25 k-points, bands at 10 k-points): 23 s on 16 vCPUs (AMD EPYC).", "Together these used 58 vCPU-minutes."]}}